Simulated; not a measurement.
{"formula": "Rb2N2F", "space_group": "C2/m", "property": "magnetic ground state among collinear orders", "method": {"name": "r²SCAN", "program": "dft", "known_error": "On insulators without a U in our tests, it told rightly whether a magnet has a net moment or is an antiferromagnet in 124 of 135, missed measured ordered moments by 0.4 μB on average, and gave an order to 9 of 22 that really have none. Its competing phases and elements may have used any of our builds. Put on one zero, their energies agreed within 0.13 meV per atom in nine of ten, but about one magnetic run in fifty ended in another state."}, "notes": ["The moments are spins alone, and a site's is that within a sphere whose radius is about 0.4 of its atom's shortest bond."], "caution": "Some of these results are doubtful; see the notes after them.", "values": {"magnetic_order": "antiferromagnetic", "kind_of_order_is_decided_in_this_method": true, "net_moment_μB_per_formula_unit": 0.0, "site_moments_μB": {"N": [0.12, -0.12]}, "list_of_orders": [{"order": "the ground state's order", "energy_meV_per_magnetic_atom": -6.4}, {"order": "parallel spins", "energy_meV_per_magnetic_atom": 0}, {"order": "no moments", "energy_meV_per_magnetic_atom": 26}]}, "structure": {"cell": {"a": 7.4, "b": 4.063, "c": 7.895, "beta": 112.97}, "sites": [["Rb", "4i", 0.2474, 0, 0.7869], ["N", "4i", 0.4509, 0, 0.5427], ["F", "2a", 0, 0, 0]], "relaxed_in": "r²SCAN", "starting_structure": "a calculated one from the Alexandria database"}, "ground_state": {"method": "r²SCAN", "program": "dft", "energy_above_hull_meV_per_atom": 27}, "notes_on_the_results": {"notes": ["By their coarse meshes of k-points, the list's energies can be several meV off.", "Spins are parallel out to 1.17 Å, and opposed in half of the N–N pairs at 3.44 Å and in all at 4.06 Å. The spins form alternating (110) layers, 3.5 Å apart.", "This is the lowest state found from seven collinear starts. The list's distances and energies, per N, are from rougher runs with fewer k-points, on the structure relaxed from parallel spins. With the two compared states relaxed and with the full k-points, this state lies 7.1 meV per N below parallel spins. Most of the moment lies outside the spheres of the atoms that count as magnetic, so these energies aren't couplings between those atoms' spins.", "In its magnetic order, a distortion strains the crystal by up to 0.6%, which is averaged out in the structure that is given.", "In r²SCAN, a gap as narrow as this crystal's is often half the real one, or less."]}}